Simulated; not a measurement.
{"formula": "Y3PdGa3Si2", "space_group": "P-62m", "property": "relaxed structure and formation energy", "method": {"name": "r²SCAN", "program": "dft", "known_error": "On alloys and other crystals with few anions or none in our tests, it missed measured formation enthalpies by 0.05 eV per atom and volumes by 1.5% on average. Its competing phases and elements may have used any of our builds. Put on one zero, their energies agreed within 0.13 meV per atom in nine of ten, but about one magnetic run in fifty ended in another state."}, "notes": ["A learned potential took the relaxation's first steps, and DFT finished it. No distortion of lower symmetry was looked for, except any that an order of spins or orbitals brings, so the crystal may be unstable against one.", "The hull is built from a list of measured and predicted phases of these elements, in the same method. Most of those were relaxed by a learned potential and then loosely by DFT, which in a few left the potential's cell as it was.", "In our tests the cohesive energies of 22 transition metals missed by 0.4 eV per atom on average, and a compound carries its elements' errors in proportion.", "The states at the Fermi level are averaged over about 0.1 eV.", "Our list of phases has no other structure of this formula, so none was compared."], "values": {"formation_energy_eV_per_atom": -0.8, "energy_above_hull_meV_per_atom": 84, "cohesive_energy_eV_per_atom": 4.61, "band_gap_eV": 0.0, "states_at_fermi_level_per_eV_per_atom": 0.37, "unenhanced_sommerfeld_coefficient_mJ_per_K2_per_mol_of_atoms": 0.88, "density_g_per_cm3": 6.11, "volume_Å3_per_atom": 19.29, "magnetic_order": "none", "dimensions_of_bonding": 3, "is_polar": false, "nearest_neighbours_Å": {"Ga–Si": 2.67, "Pd–Ga": 2.69, "Y–Pd": 2.86}, "neighbours": {"Y": "1 Pd at 2.86 Å, 4 Si at 2.96 Å, 6 Ga (2 at 3.17 and 4 at 3.26 Å) and 4 Y at 3.59 Å", "Pd": "6 Ga at 2.69 Å and 3 Y at 2.86 Å", "Ga": "2 Si at 2.67 Å, 2 Pd at 2.69 Å, 2 Ga at 2.88 Å and 6 Y (2 at 3.17 and 4 at 3.26 Å)", "Si": "3 Ga at 2.67 Å and 6 Y at 2.96 Å"}, "shortest_distances_of_other_pairs_Å": {"Si–Si": 3.98}, "lowest_mixture_of_other_formulas": [{"formula": "YGa2", "space_group": "P6/mmm", "share_of_atoms": 0.5, "formation_energy_eV_per_atom": -0.773, "structure_is_from": "the Materials Project"}, {"formula": "Y5Pd4Si6", "space_group": "Immm", "share_of_atoms": 0.278, "formation_energy_eV_per_atom": -1.019, "structure_is_by_analogy": true}, {"formula": "Y2PdSi3", "space_group": "P6/mmm", "share_of_atoms": 0.222, "formation_energy_eV_per_atom": -0.963, "structure_is_from": "the Materials Project"}], "energy_above_that_mixture_meV_per_atom": 84}, "structure": {"cell": {"a": 6.889, "c": 4.225}, "sites": [["Y", "3f", 0.415, 0, 0], ["Pd", "1a", 0, 0, 0], ["Ga", "3g", 0.7589, 0, 0.5], ["Si", "2d", "1/3", "2/3", 0.5]], "relaxed_in": "r²SCAN", "before_relaxation": {"source": "a calculated one from the Alexandria database", "space_group": "P-62m", "cell": {"a": 6.945, "c": 4.232}, "sites": [["Y", "3f", 0.4161, 0, 0], ["Pd", "1a", 0, 0, 0], ["Ga", "3g", 0.7587, 0, 0.5], ["Si", "2d", "1/3", "2/3", 0.5]]}}, "notes_on_the_results": {"notes": ["The formation energy is relative to hcp Y (ferromagnetic in r²SCAN, unlike the real metal; the moments lower that metal by about 40 meV per Y atom), fcc Pd (ferromagnetic in r²SCAN, unlike the real metal; the moments lower that metal by about 10 meV per Pd atom), α-Ga and diamond Si.", "No lower state came from starting with parallel spins."]}, "run_times": {"relaxation_and_ground_state": ["The learned potential PET-MAD, first guess at the structure, which DFT may not use (9 atoms): 19 s on 4 vCPUs (AMD EPYC).", "r²SCAN single point, 5 runs (9 atoms): from 9 s (225 k-points, light settings) to 17 s (225 k-points, spin-polarised, light settings) on 4 vCPUs (AMD EPYC), summing to 71 s.", "r²SCAN relaxation (9 atoms, 324 k-points, 5 steps): 20 s on 4 vCPUs (AMD EPYC).", "r²SCAN relaxation (9 atoms, 588 k-points, 3 steps): 11 s on 16 vCPUs (AMD EPYC).", "r²SCAN single point with band energies (9 atoms, 324 k-points, bands at 134 k-points): 10 s on 16 vCPUs (AMD EPYC).", "Together these used 13 vCPU-minutes."]}}